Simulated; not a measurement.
{"formula": "CsFe2F6", "space_group": "Pnma", "property": "band gap", "method": {"name": "HSE06, without phonons or spin–orbit coupling", "program": "dft", "known_error": "In our tests on 44 magnetic insulators of 3d metals, HSE06 missed the measured gap, mostly an edge of absorption, by 0.7 eV on average, and was usually too wide."}, "notes": ["Coordinates of k are in the reciprocal axes of the conventional cell.", "The remaining notes are on the crystal's structure and ground state.", "r²SCAN+U can choose the wrong magnetic order, or give one to a crystal that really has none."], "values": {"band_gap_eV": 1.43, "gap_type": "direct", "valence_top_at": "zone-boundary point k = (0.5, 0.5, 0.5)", "conduction_bottom_at": "zone-boundary point k = (0.5, 0.5, 0.5)", "least_direct_gap_eV": 1.43, "sizes_of_the_largest_moments_within_atomic_spheres_μB": {"Fe": 4.1, "F": 0.12}}, "structure": {"cell": {"a": 7.196, "b": 7.512, "c": 10.401}, "sites": [["Cs", "4c", 0.0132, 0.25, 0.373], ["Fe", "4a", 0, 0, 0], ["Fe", "4c", 0.2161, 0.25, 0.7355], ["F", "4c", 0.0497, 0.25, 0.0438], ["F", "4c", 0.4538, 0.25, 0.8303], ["F", "8d", 0.142, 0.0213, 0.8442], ["F", "8d", 0.2244, 0.5611, 0.0911]], "relaxed_in": "r²SCAN+U (U = 2.5 eV on Fe)", "starting_structure": "a measured one from the Crystallography Open Database"}, "ground_state": {"method": "r²SCAN+U", "program": "dft", "energy_above_hull_meV_per_atom": 0, "band_gap_eV": 0.83, "magnetic_order": "antiferromagnetic"}, "notes_on_the_results": {"notes": ["The valence bands are as high at the zone-boundary point k = (0, 0.5, 0.5), to within 0.01 eV."]}, "run_times": {"this_property": ["HSE06 single point with band energies (36 atoms, 18 k-points, bands at 7 k-points, spin-polarised): 3.2 min on 32 vCPUs (Intel Xeon)."]}}